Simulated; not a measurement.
{"material": "amorphous Si₀.₆Al₀.₄O₀.₄N₀.₉₃ on 4H-SiC", "family": "amorphous insulators on GaN and silicon carbide", "design": {"channel": "4H-SiC", "host": "Si", "guest": "Al", "share": 0.4, "nitrogen": 0.7}, "what": "one periodic stack of amorphous Si₀.₆Al₀.₄O₀.₄N₀.₉₃ and 4H-SiC(0001), with two interfaces", "formula": "Al22C120H24N58O24Si153", "method": "Quenched from the melt with the learned potential PET-MAD, and partly relaxed in r²SCAN with the channel's inner planes held. The barriers use this stack's line-up, HSE06 edges for the channel, and dielectric-dependent PBE0 edges for the vibrating glass. The channel is two mirrored halves, whose backs are capped with hydrogen and face each other across a gap.", "check_against_measurements": {"summary": "Barriers for holes were compared with 18 photoemission values from three groups, mostly of simple oxides on GaN. A change of insulator within one group's values was 0.63 eV off, against 1.03 eV for predicting no change, but among the metal oxides alone it was hardly better than predicting no change. Barriers for electrons failed the same check (1.6 eV off, no better than no change), and oxynitrides, the interface's own dipole and the other properties are unchecked.", "properties": {"barrier for holes": {"bar": "missed, with an error in a change of 0.63 eV, where 0.5 was allowed and predicting no change gives 1.03", "least_change_taken_as_resolved": "0.65 eV"}}, "failed": {"barrier for electrons": "an error in a change of 1.63 eV, against a bar of 0.50 and 1.60 for predicting no change"}}, "known_limit": "Against 12 measured cases on GaN and SiC, ten of this method's conduction edges were within about 0.8 eV, as often high as low. MgO's was about 3 eV too low, and that of an oxide of Al and Ti 1.5 eV too high. So a change in the barrier for electrons between insulators was no better than predicting none.", "caveats": ["By our own rule, a cell is partly crystallised if its cations' strongest Bragg peak is over half a perfect crystal's. Glassy ones have 0.15 to 0.4 of it, and some lie between.", "The hybrid's gaps of these glasses can miss those of real films by about 2 eV either way. Silica's is 9.9 eV against a measured 8.9 (Afanas'ev and Stesmans, 2000), and MgO's barriers on GaN are 2.3 eV for holes and 0.1 for electrons, against a measured 1.2 and 2.8 (Supardan and colleagues, 2019)."], "quench_ps": 14.1, "partly_crystallised": false, "strongest_bragg_peak_of_the_cations": 0.194, "barriers_ev": {"electrons": 1.593, "holes": 0.331}, "r2scan_gap_at_one_k_point_ev": 0.551, "largest_force_left_ev_angstrom": 0.072, "structure_from_learned_potential": {"lattice_angstrom": [[9.228, 5.328, 0.0], [-9.228, 5.328, 0.0], [0.0, 0.0, 46.843]], "sites_fractional": [["Si", 0.996, 0.5074, 0.587], ["Si", 0.1723, 0.8421, 0.5855], ["Si", 0.004, 0.0102, 0.5866], ["Si", 0.169, 0.3345, 0.5839], ["Si", 0.3253, 0.6639, 0.5869], ["Si", 0.3411, 0.1771, 0.5842], ["Si", 0.505, 0.5107, 0.5863], ["Si", 0.6676, 0.8411, 0.5772], ["Si", 0.5046, 0.0082, 0.5859], ["Si", 0.6686, 0.3466, 0.5846], ["Si", 0.8405, 0.6795, 0.5864], ["Si", 0.8326, 0.1779, 0.5829], ["C", 0.1657, 0.67, 0.5721], ["C", 0.3395, 0.008, 0.5716], ["C", 0.1693, 0.17, 0.5712], ["C", 0.3356, 0.5045, 0.5725], ["C", 0.4963, 0.8343, 0.5724], ["C", 0.5032, 0.3451, 0.5706], ["C", 0.671, 0.6747, 0.5722], ["C", 0.8356, 0.0083, 0.5717], ["C", 0.6658, 0.1752, 0.571], ["C", 0.8356, 0.5105, 0.5715], ["C", 0.0034, 0.8433, 0.5724], ["C", 0.0033, 0.3414, 0.572], ["Si", 0.1659, 0.6665, 0.5319], ["Si", 0.3346, 0.0016, 0.5315], ["Si", 0.1673, 0.1666, 0.5311], ["Si", 0.3335, 0.5004, 0.5316], ["Si", 0.4979, 0.8329, 0.5308], ["Si", 0.5004, 0.3354, 0.531], ["Si", 0.6673, 0.6666, 0.5308], ["Si", 0.8346, 0.0016, 0.5305], ["Si", 0.6656, 0.1685, 0.5311], ["Si", 0.8344, 0.5022, 0.5315], ["Si", 0.001, 0.835, 0.5318], ["Si", 0.0008, 0.3358, 0.5314], ["C", 0.1667, 0.5, 0.518], ["C", 0.3333, 0.8333, 0.518], ["C", 0.1667, 1.0, 0.518], ["C", 0.3333, 0.3333, 0.518], ["C", 0.5, 0.6667, 0.518], ["C", 0.5, 0.1667, 0.518], ["C", 0.6667, 0.5, 0.518], ["C", 0.8333, 0.8333, 0.518], ["C", 0.6667, 1.0, 0.518], ["C", 0.8333, 0.3333, 0.518], ["C", 0.0, 0.6667, 0.518], ["C", 0.0, 0.1667, 0.518], ["Si", 0.1667, 0.5, 0.4775], ["Si", 0.3333, 0.8333, 0.4775], ["Si", 0.1667, 1.0, 0.4775], ["Si", 0.3333, 0.3333, 0.4775], ["Si", 0.5, 0.6667, 0.4775], ["Si", 0.5, 0.1667, 0.4775], ["Si", 0.6667, 0.5, 0.4775], ["Si", 0.8333, 0.8333, 0.4775], ["Si", 0.6667, 1.0, 0.4775], ["Si", 0.8333, 0.3333, 0.4775], ["Si", 0.0, 0.6667, 0.4775], ["Si", 0.0, 0.1667, 0.4775], ["C", 0.1667, 0.6667, 0.4641], ["C", 0.3333, 0.0, 0.4641], ["C", 0.1667, 0.1667, 0.4641], ["C", 0.3333, 0.5, 0.4641], ["C", 0.5, 0.8333, 0.4641], ["C", 0.5, 0.3333, 0.4641], ["C", 0.6667, 0.6667, 0.4641], ["C", 0.8333, 0.0, 0.4641], ["C", 0.6667, 0.1667, 0.4641], ["C", 0.8333, 0.5, 0.4641], ["C", 0.0, 0.8333, 0.4641], ["C", 0.0, 0.3333, 0.4641], ["Si", 0.1667, 0.6667, 0.4238], ["Si", 0.3333, 0.0, 0.4238], ["Si", 0.1667, 0.1667, 0.4238], ["Si", 0.3333, 0.5, 0.4238], ["Si", 0.5, 0.8333, 0.4238], ["Si", 0.5, 0.3333, 0.4238], ["Si", 0.6667, 0.6667, 0.4238], ["Si", 0.8333, 0.0, 0.4238], ["Si", 0.6667, 0.1667, 0.4238], ["Si", 0.8333, 0.5, 0.4238], ["Si", 0.0, 0.8333, 0.4238], ["Si", 0.0, 0.3333, 0.4238], ["C", 1.0, 0.5, 0.4104], ["C", 0.1667, 0.8333, 0.4104], ["C", 0.0, 0.0, 0.4104], ["C", 0.1667, 0.3333, 0.4104], ["C", 0.3333, 0.6667, 0.4104], ["C", 0.3333, 0.1667, 0.4104], ["C", 0.5, 0.5, 0.4104], ["C", 0.6667, 0.8333, 0.4104], ["C", 0.5, 1.0, 0.4104], ["C", 0.6667, 0.3333, 0.4104], ["C", 0.8333, 0.6667, 0.4104], ["C", 0.8333, 0.1667, 0.4104], ["Si", 1.0, 0.5, 0.37], ["Si", 0.1667, 0.8333, 0.37], ["Si", 0.0, 0.0, 0.37], ["Si", 0.1667, 0.3333, 0.37], ["Si", 0.3333, 0.6667, 0.37], ["Si", 0.3333, 0.1667, 0.37], ["Si", 0.5, 0.5, 0.37], ["Si", 0.6667, 0.8333, 0.37], ["Si", 0.5, 1.0, 0.37], ["Si", 0.6667, 0.3333, 0.37], ["Si", 0.8333, 0.6667, 0.37], ["Si", 0.8333, 0.1667, 0.37], ["C", 0.1667, 0.6667, 0.3566], ["C", 0.3333, 0.0, 0.3566], ["C", 0.1667, 0.1667, 0.3566], ["C", 0.3333, 0.5, 0.3566], ["C", 0.5, 0.8333, 0.3566], ["C", 0.5, 0.3333, 0.3566], ["C", 0.6667, 0.6667, 0.3566], ["C", 0.8333, 0.0, 0.3566], ["C", 0.6667, 0.1667, 0.3566], ["C", 0.8333, 0.5, 0.3566], ["C", 0.0, 0.8333, 0.3566], ["C", 0.0, 0.3333, 0.3566], ["H", 0.1667, 0.6667, 0.3337], ["H", 0.3333, 0.0, 0.3337], ["H", 0.1667, 0.1667, 0.3337], ["H", 0.3333, 0.5, 0.3337], ["H", 0.5, 0.8333, 0.3337], ["H", 0.5, 0.3333, 0.3337], ["H", 0.6667, 0.6667, 0.3337], ["H", 0.8333, 0.0, 0.3337], ["H", 0.6667, 0.1667, 0.3337], ["H", 0.8333, 0.5, 0.3337], ["H", 0.0, 0.8333, 0.3337], ["H", 0.0, 0.3333, 0.3337], ["Si", 0.0001, 0.5009, 0.0052], ["Si", 0.1663, 0.837, 0.0014], ["Si", 0.0008, 0.9967, 0.9998], ["Si", 0.1709, 0.3319, 0.9959], ["Si", 0.3322, 0.6655, 0.0035], ["Si", 0.332, 0.1691, 0.9988], ["Si", 0.5027, 0.5042, 0.0011], ["Si", 0.6687, 0.8296, 0.9995], ["Si", 0.4992, 0.9968, 0.0002], ["Si", 0.6636, 0.3371, 0.9961], ["Si", 0.8389, 0.6701, 0.9983], ["Si", 0.8262, 0.1598, 0.9987], ["C", 0.1653, 0.6674, 0.0148], ["C", 0.3362, 0.0026, 0.0131], ["C", 0.1648, 0.1668, 0.0125], ["C", 0.3309, 0.4977, 0.0138], ["C", 0.5014, 0.8329, 0.0142], ["C", 0.5003, 0.334, 0.0132], ["C", 0.6715, 0.6675, 0.0136], ["C", 0.8343, 0.9998, 0.013], ["C", 0.6645, 0.1684, 0.0116], ["C", 0.832, 0.4988, 0.0121], ["C", 0.9998, 0.8331, 0.0147], ["C", 0.9999, 0.331, 0.0099], ["Si", 0.1661, 0.667, 0.0551], ["Si", 0.3343, 0.0013, 0.0536], ["Si", 0.1667, 0.1672, 0.0531], ["Si", 0.3328, 0.4985, 0.0539], ["Si", 0.501, 0.8336, 0.0542], ["Si", 0.5002, 0.3329, 0.0533], ["Si", 0.6681, 0.6674, 0.0537], ["Si", 0.8334, 0.9996, 0.0534], ["Si", 0.6654, 0.1671, 0.0529], ["Si", 0.8321, 0.4997, 0.0537], ["Si", 0.9995, 0.8335, 0.0541], ["Si", 0.0003, 0.332, 0.0534], ["C", 0.1667, 0.5, 0.0671], ["C", 0.3333, 0.8333, 0.0671], ["C", 0.1667, 1.0, 0.0671], ["C", 0.3333, 0.3333, 0.0671], ["C", 0.5, 0.6667, 0.0671], ["C", 0.5, 0.1667, 0.0671], ["C", 0.6667, 0.5, 0.0671], ["C", 0.8333, 0.8333, 0.0671], ["C", 0.6667, 1.0, 0.0671], ["C", 0.8333, 0.3333, 0.0671], ["C", 0.0, 0.6667, 0.0671], ["C", 0.0, 0.1667, 0.0671], ["Si", 0.1667, 0.5, 0.1075], ["Si", 0.3333, 0.8333, 0.1075], ["Si", 0.1667, 1.0, 0.1075], ["Si", 0.3333, 0.3333, 0.1075], ["Si", 0.5, 0.6667, 0.1075], ["Si", 0.5, 0.1667, 0.1075], ["Si", 0.6667, 0.5, 0.1075], ["Si", 0.8333, 0.8333, 0.1075], ["Si", 0.6667, 1.0, 0.1075], ["Si", 0.8333, 0.3333, 0.1075], ["Si", 0.0, 0.6667, 0.1075], ["Si", 0.0, 0.1667, 0.1075], ["C", 0.1667, 0.6667, 0.121], ["C", 0.3333, 0.0, 0.121], ["C", 0.1667, 0.1667, 0.121], ["C", 0.3333, 0.5, 0.121], ["C", 0.5, 0.8333, 0.121], ["C", 0.5, 0.3333, 0.121], ["C", 0.6667, 0.6667, 0.121], ["C", 0.8333, 0.0, 0.121], ["C", 0.6667, 0.1667, 0.121], ["C", 0.8333, 0.5, 0.121], ["C", 0.0, 0.8333, 0.121], ["C", 0.0, 0.3333, 0.121], ["Si", 0.1667, 0.6667, 0.1613], ["Si", 0.3333, 0.0, 0.1613], ["Si", 0.1667, 0.1667, 0.1613], ["Si", 0.3333, 0.5, 0.1613], ["Si", 0.5, 0.8333, 0.1613], ["Si", 0.5, 0.3333, 0.1613], ["Si", 0.6667, 0.6667, 0.1613], ["Si", 0.8333, 0.0, 0.1613], ["Si", 0.6667, 0.1667, 0.1613], ["Si", 0.8333, 0.5, 0.1613], ["Si", 0.0, 0.8333, 0.1613], ["Si", 0.0, 0.3333, 0.1613], ["C", 1.0, 0.5, 0.1746], ["C", 0.1667, 0.8333, 0.1746], ["C", 0.0, 0.0, 0.1746], ["C", 0.1667, 0.3333, 0.1746], ["C", 0.3333, 0.6667, 0.1746], ["C", 0.3333, 0.1667, 0.1746], ["C", 0.5, 0.5, 0.1746], ["C", 0.6667, 0.8333, 0.1746], ["C", 0.5, 1.0, 0.1746], ["C", 0.6667, 0.3333, 0.1746], ["C", 0.8333, 0.6667, 0.1746], ["C", 0.8333, 0.1667, 0.1746], ["Si", 1.0, 0.5, 0.215], ["Si", 0.1667, 0.8333, 0.215], ["Si", 0.0, 0.0, 0.215], ["Si", 0.1667, 0.3333, 0.215], ["Si", 0.3333, 0.6667, 0.215], ["Si", 0.3333, 0.1667, 0.215], ["Si", 0.5, 0.5, 0.215], ["Si", 0.6667, 0.8333, 0.215], ["Si", 0.5, 1.0, 0.215], ["Si", 0.6667, 0.3333, 0.215], ["Si", 0.8333, 0.6667, 0.215], ["Si", 0.8333, 0.1667, 0.215], ["C", 0.1667, 0.6667, 0.2285], ["C", 0.3333, 0.0, 0.2285], ["C", 0.1667, 0.1667, 0.2285], ["C", 0.3333, 0.5, 0.2285], ["C", 0.5, 0.8333, 0.2285], ["C", 0.5, 0.3333, 0.2285], ["C", 0.6667, 0.6667, 0.2285], ["C", 0.8333, 0.0, 0.2285], ["C", 0.6667, 0.1667, 0.2285], ["C", 0.8333, 0.5, 0.2285], ["C", 0.0, 0.8333, 0.2285], ["C", 0.0, 0.3333, 0.2285], ["H", 0.1667, 0.6667, 0.2513], ["H", 0.3333, 0.0, 0.2513], ["H", 0.1667, 0.1667, 0.2513], ["H", 0.3333, 0.5, 0.2513], ["H", 0.5, 0.8333, 0.2513], ["H", 0.5, 0.3333, 0.2513], ["H", 0.6667, 0.6667, 0.2513], ["H", 0.8333, 0.0, 0.2513], ["H", 0.6667, 0.1667, 0.2513], ["H", 0.8333, 0.5, 0.2513], ["H", 0.0, 0.8333, 0.2513], ["H", 0.0, 0.3333, 0.2513], ["Al", 0.796, 0.5259, 0.9351], ["Si", 0.0145, 0.3598, 0.6936], ["O", 0.2443, 0.743, 0.9182], ["O", 0.2448, 0.2226, 0.7148], ["N", 0.6115, 0.2699, 0.7136], ["Si", 0.0193, 0.8392, 0.9503], ["Si", 0.3943, 0.6434, 0.8877], ["Al", 0.989, 0.4202, 0.8877], ["N", 0.6006, 0.9947, 0.7007], ["Al", 0.3146, 0.8151, 0.9504], ["Al", 0.1966, 0.5904, 0.7334], ["N", 0.6679, 0.5647, 0.9144], ["Si", 0.5531, 0.0388, 0.7908], ["Al", 0.0357, 0.8663, 0.637], ["N", 0.3109, 0.6548, 0.6243], ["N", 0.1908, 0.8869, 0.7787], ["N", 0.6369, 0.129, 0.8686], ["O", 0.8404, 0.9484, 0.7024], ["N", 0.5963, 0.7295, 0.674], ["Si", 0.5224, 0.4516, 0.8938], ["N", 0.4303, 0.9937, 0.8189], ["N", 0.0346, 0.2944, 0.6621], ["Si", 0.9781, 0.9624, 0.8272], ["Si", 0.6826, 0.0911, 0.6385], ["Al", 0.1699, 0.0303, 0.6964], ["O", 0.8539, 0.2606, 0.7061], ["N", 0.8959, 0.5908, 0.807], ["N", 0.5189, 0.5221, 0.6243], ["Al", 0.6169, 0.6716, 0.9385], ["N", 0.4727, 0.3348, 0.6699], ["Si", 0.0378, 0.1414, 0.8846], ["Si", 0.7462, 0.1091, 0.8923], ["N", 0.5491, 0.1803, 0.7744], ["Si", 0.6714, 0.298, 0.858], ["Si", 0.1721, 0.8786, 0.743], ["N", 0.3336, 0.9808, 0.722], ["N", 0.8632, 0.6825, 0.9621], ["N", 0.1838, 0.8535, 0.6211], ["O", 0.1203, 0.7111, 0.7257], ["Al", 0.3391, 0.5269, 0.9488], ["O", 0.7925, 0.1289, 0.9644], ["Si", 0.4267, 0.7434, 0.7621], ["N", 0.4474, 0.6536, 0.9211], ["O", 0.1846, 0.2575, 0.8682], ["N", 0.6671, 0.3744, 0.6208], ["N", 0.4057, 0.7251, 0.7223], ["Al", 0.7483, 0.6242, 0.8032], ["Al", 0.6991, 0.6486, 0.6521], ["O", 0.3689, 0.2103, 0.6185], ["N", 0.1929, 0.5192, 0.8745], ["Si", 0.0796, 0.696, 0.9083], ["N", 0.3969, 0.3348, 0.9187], ["Al", 0.3114, 0.327, 0.6826], ["N", 0.4016, 0.7794, 0.866], ["Si", 0.8571, 0.4264, 0.8188], ["O", 0.498, 0.9651, 0.9636], ["Al", 0.1131, 0.4829, 0.6448], ["O", 0.6883, 0.2058, 0.6617], ["N", 0.6664, 0.8313, 0.9631], ["Si", 0.6659, 0.9779, 0.9493], ["N", 0.1011, 0.7275, 0.8722], ["N", 0.2539, 0.4151, 0.8206], ["O", 0.1683, 0.3226, 0.6191], ["O", 0.0584, 0.5307, 0.6801], ["N", 0.9523, 0.3501, 0.8033], ["Si", 0.7168, 0.8607, 0.7862], ["O", 0.8064, 0.8893, 0.7565], ["O", 0.0039, 0.1433, 0.7431], ["N", 0.6677, 0.3169, 0.8222], ["N", 0.9258, 0.2177, 0.8879], ["Al", 0.1752, 0.5128, 0.8017], ["N", 0.1295, 0.4054, 0.7217], ["N", 0.552, 0.7128, 0.7772], ["N", 0.4992, 0.5115, 0.9648], ["Al", 0.119, 0.7233, 0.6863], ["O", 0.8591, 0.4059, 0.8572], ["Si", 0.4142, 0.8825, 0.7045], ["N", 0.4397, 0.5209, 0.8711], ["Si", 0.2686, 0.4215, 0.8565], ["N", 0.0314, 0.1264, 0.8069], ["Al", 0.6118, 0.4272, 0.6974], ["O", 0.1739, 0.1499, 0.6664], ["Si", 0.1661, 0.2832, 0.7382], ["Si", 0.5356, 0.2989, 0.7979], ["Al", 0.4871, 0.146, 0.7383], ["Al", 0.4264, 0.606, 0.6458], ["O", 0.0742, 0.8593, 0.6743], ["Al", 0.4838, 0.5115, 0.7621], ["Si", 0.4629, 0.6135, 0.7015], ["O", 0.8193, 0.1778, 0.617], ["Si", 0.6951, 0.915, 0.6848], ["Si", 0.9283, 0.9736, 0.7333], ["N", 0.3434, 0.1961, 0.8072], ["N", 0.1887, 0.3424, 0.9588], ["Si", 0.215, 0.6803, 0.8566], ["O", 0.3143, 0.6618, 0.9685], ["N", 0.7683, 0.542, 0.6709], ["N", 0.9515, 0.519, 0.9166], ["N", 0.5867, 0.4704, 0.7877], ["Al", 0.336, 0.8456, 0.6375], ["O", 0.0119, 0.9794, 0.9651], ["O", 0.102, 0.1303, 0.9161], ["Si", 0.686, 0.1871, 0.6963], ["N", 0.173, 0.6521, 0.8226], ["Si", 0.0755, 0.1822, 0.6429], ["O", 0.7392, 0.9896, 0.6536], ["N", 0.0318, 0.8278, 0.9147], ["N", 0.1169, 0.9181, 0.8288], ["O", 0.4843, 0.9167, 0.7655], ["Si", 0.5039, 0.3475, 0.6355], ["Si", 0.8243, 0.5102, 0.6381], ["N", 0.0614, 0.9343, 0.7285], ["N", 0.9737, 0.5029, 0.6239], ["Si", 0.2343, 0.2314, 0.9381], ["Si", 0.2764, 0.0084, 0.8077], ["N", 0.8132, 0.822, 0.8111], ["N", 0.2756, 0.3455, 0.7669], ["N", 0.0082, 0.0213, 0.6234], ["N", 0.6567, 0.3635, 0.9596], ["N", 0.5168, 0.9943, 0.6223], ["N", 0.3396, 0.1937, 0.9626], ["N", 0.5245, 0.5222, 0.7218], ["N", 0.1703, 0.8407, 0.9655], ["O", 0.579, 0.3554, 0.8747], ["Si", 0.9008, 0.1741, 0.8016], ["Al", 0.0819, 0.7425, 0.8078], ["Si", 0.2312, 0.2712, 0.8007], ["Si", 0.495, 0.3538, 0.95], ["N", 0.8501, 0.6905, 0.6241], ["Al", 0.4879, 0.9616, 0.8534], ["N", 0.7235, 0.0337, 0.7966], ["N", 0.2558, 0.6158, 0.7692], ["N", 0.9692, 0.9832, 0.8646], ["Al", 0.0506, 0.8693, 0.8753], ["N", 0.3116, 0.8132, 0.6753], ["N", 0.3307, 0.5059, 0.677], ["N", 0.6607, 0.981, 0.9146]]}, "structure_after_r2scan": {"lattice_angstrom": [[9.228, 5.328, 0.0], [-9.228, 5.328, 0.0], [0.0, 0.0, 46.843]], "sites_fractional": [["Si", 0.9958, 0.5034, 0.5876], ["Si", 0.1714, 0.8386, 0.5857], ["Si", 0.0026, 0.0058, 0.5867], ["Si", 0.1664, 0.3311, 0.5845], ["Si", 0.3255, 0.6609, 0.5868], ["Si", 0.3396, 0.1737, 0.5841], ["Si", 0.5032, 0.5064, 0.5864], ["Si", 0.6665, 0.8381, 0.5777], ["Si", 0.5028, 0.0036, 0.5861], ["Si", 0.6674, 0.3416, 0.5848], ["Si", 0.8391, 0.6749, 0.5866], ["Si", 0.8303, 0.1728, 0.5833], ["C", 0.165, 0.667, 0.5722], ["C", 0.3379, 0.005, 0.5716], ["C", 0.168, 0.1677, 0.5715], ["C", 0.3338, 0.5002, 0.5726], ["C", 0.4959, 0.8316, 0.572], ["C", 0.5027, 0.3416, 0.5707], ["C", 0.6698, 0.6716, 0.5724], ["C", 0.8348, 0.0051, 0.5716], ["C", 0.6648, 0.1714, 0.5711], ["C", 0.8349, 0.5067, 0.5718], ["C", 0.002, 0.8392, 0.5723], ["C", 0.0014, 0.3375, 0.5723], ["Si", 0.1657, 0.6658, 0.5321], ["Si", 0.3346, 0.0012, 0.5316], ["Si", 0.167, 0.1663, 0.5314], ["Si", 0.333, 0.4994, 0.5318], ["Si", 0.4981, 0.8325, 0.5308], ["Si", 0.5003, 0.3348, 0.5311], ["Si", 0.6672, 0.6664, 0.5309], ["Si", 0.8343, 0.001, 0.5305], ["Si", 0.6654, 0.1678, 0.5312], ["Si", 0.8346, 0.5017, 0.5317], ["Si", 0.0008, 0.8343, 0.5319], ["Si", 0.0005, 0.3352, 0.5317], ["C", 0.1667, 0.5, 0.518], ["C", 0.3333, 0.8333, 0.518], ["C", 0.1667, 1.0, 0.518], ["C", 0.3333, 0.3333, 0.518], ["C", 0.5, 0.6667, 0.518], ["C", 0.5, 0.1667, 0.518], ["C", 0.6667, 0.5, 0.518], ["C", 0.8333, 0.8333, 0.518], ["C", 0.6667, 1.0, 0.518], ["C", 0.8333, 0.3333, 0.518], ["C", 0.0, 0.6667, 0.518], ["C", 0.0, 0.1667, 0.518], ["Si", 0.1667, 0.5, 0.4775], ["Si", 0.3333, 0.8333, 0.4775], ["Si", 0.1667, 1.0, 0.4775], ["Si", 0.3333, 0.3333, 0.4775], ["Si", 0.5, 0.6667, 0.4775], ["Si", 0.5, 0.1667, 0.4775], ["Si", 0.6667, 0.5, 0.4775], ["Si", 0.8333, 0.8333, 0.4775], ["Si", 0.6667, 1.0, 0.4775], ["Si", 0.8333, 0.3333, 0.4775], ["Si", 0.0, 0.6667, 0.4775], ["Si", 0.0, 0.1667, 0.4775], ["C", 0.1667, 0.6667, 0.4641], ["C", 0.3333, 0.0, 0.4641], ["C", 0.1667, 0.1667, 0.4641], ["C", 0.3333, 0.5, 0.4641], ["C", 0.5, 0.8333, 0.4641], ["C", 0.5, 0.3333, 0.4641], ["C", 0.6667, 0.6667, 0.4641], ["C", 0.8333, 0.0, 0.4641], ["C", 0.6667, 0.1667, 0.4641], ["C", 0.8333, 0.5, 0.4641], ["C", 0.0, 0.8333, 0.4641], ["C", 0.0, 0.3333, 0.4641], ["Si", 0.1667, 0.6667, 0.4238], ["Si", 0.3333, 0.0, 0.4238], ["Si", 0.1667, 0.1667, 0.4238], ["Si", 0.3333, 0.5, 0.4238], ["Si", 0.5, 0.8333, 0.4238], ["Si", 0.5, 0.3333, 0.4238], ["Si", 0.6667, 0.6667, 0.4238], ["Si", 0.8333, 0.0, 0.4238], ["Si", 0.6667, 0.1667, 0.4238], ["Si", 0.8333, 0.5, 0.4238], ["Si", 0.0, 0.8333, 0.4238], ["Si", 0.0, 0.3333, 0.4238], ["C", 1.0, 0.5, 0.4104], ["C", 0.1667, 0.8333, 0.4104], ["C", 0.0, 0.0, 0.4104], ["C", 0.1667, 0.3333, 0.4104], ["C", 0.3333, 0.6667, 0.4104], ["C", 0.3333, 0.1667, 0.4104], ["C", 0.5, 0.5, 0.4104], ["C", 0.6667, 0.8333, 0.4104], ["C", 0.5, 1.0, 0.4104], ["C", 0.6667, 0.3333, 0.4104], ["C", 0.8333, 0.6667, 0.4104], ["C", 0.8333, 0.1667, 0.4104], ["Si", 1.0, 0.5, 0.37], ["Si", 0.1667, 0.8333, 0.37], ["Si", 0.0, 0.0, 0.37], ["Si", 0.1667, 0.3333, 0.37], ["Si", 0.3333, 0.6667, 0.37], ["Si", 0.3333, 0.1667, 0.37], ["Si", 0.5, 0.5, 0.37], ["Si", 0.6667, 0.8333, 0.37], ["Si", 0.5, 1.0, 0.37], ["Si", 0.6667, 0.3333, 0.37], ["Si", 0.8333, 0.6667, 0.37], ["Si", 0.8333, 0.1667, 0.37], ["C", 0.1667, 0.6667, 0.3566], ["C", 0.3333, 0.0, 0.3566], ["C", 0.1667, 0.1667, 0.3566], ["C", 0.3333, 0.5, 0.3566], ["C", 0.5, 0.8333, 0.3566], ["C", 0.5, 0.3333, 0.3566], ["C", 0.6667, 0.6667, 0.3566], ["C", 0.8333, 0.0, 0.3566], ["C", 0.6667, 0.1667, 0.3566], ["C", 0.8333, 0.5, 0.3566], ["C", 0.0, 0.8333, 0.3566], ["C", 0.0, 0.3333, 0.3566], ["H", 0.1667, 0.6667, 0.3337], ["H", 0.3333, 0.0, 0.3337], ["H", 0.1667, 0.1667, 0.3337], ["H", 0.3333, 0.5, 0.3337], ["H", 0.5, 0.8333, 0.3337], ["H", 0.5, 0.3333, 0.3337], ["H", 0.6667, 0.6667, 0.3337], ["H", 0.8333, 0.0, 0.3337], ["H", 0.6667, 0.1667, 0.3337], ["H", 0.8333, 0.5, 0.3337], ["H", 0.0, 0.8333, 0.3337], ["H", 0.0, 0.3333, 0.3337], ["Si", 0.9984, 0.4968, 0.0061], ["Si", 0.1652, 0.833, 0.0012], ["Si", 0.9995, 0.9916, 0.9996], ["Si", 0.1684, 0.3269, 0.996], ["Si", 0.3308, 0.661, 0.0036], ["Si", 0.3304, 0.1646, 0.999], ["Si", 0.5007, 0.4997, 0.0011], ["Si", 0.6669, 0.8244, 0.9993], ["Si", 0.4975, 0.9919, 0.9999], ["Si", 0.6616, 0.3321, 0.9965], ["Si", 0.8377, 0.665, 0.9982], ["Si", 0.8237, 0.1545, 0.9984], ["C", 0.1644, 0.6639, 0.015], ["C", 0.3351, 0.9987, 0.0131], ["C", 0.1628, 0.1622, 0.0126], ["C", 0.3293, 0.4937, 0.0139], ["C", 0.5, 0.8289, 0.0142], ["C", 0.4987, 0.3303, 0.0134], ["C", 0.67, 0.6629, 0.0136], ["C", 0.8332, 0.9955, 0.0128], ["C", 0.663, 0.1641, 0.0117], ["C", 0.8303, 0.4945, 0.0125], ["C", 0.9985, 0.8288, 0.0146], ["C", 0.9976, 0.3265, 0.0098], ["Si", 0.1659, 0.6667, 0.055], ["Si", 0.3342, 0.0007, 0.0534], ["Si", 0.1663, 0.1664, 0.0529], ["Si", 0.3325, 0.4978, 0.0538], ["Si", 0.5008, 0.8329, 0.054], ["Si", 0.4999, 0.3323, 0.0533], ["Si", 0.668, 0.6667, 0.0535], ["Si", 0.8332, 0.9988, 0.0531], ["Si", 0.6649, 0.1661, 0.0528], ["Si", 0.8318, 0.4991, 0.0537], ["Si", 0.9992, 0.8328, 0.0539], ["Si", 0.9998, 0.3314, 0.0534], ["C", 0.1667, 0.5, 0.0671], ["C", 0.3333, 0.8333, 0.0671], ["C", 0.1667, 1.0, 0.0671], ["C", 0.3333, 0.3333, 0.0671], ["C", 0.5, 0.6667, 0.0671], ["C", 0.5, 0.1667, 0.0671], ["C", 0.6667, 0.5, 0.0671], ["C", 0.8333, 0.8333, 0.0671], ["C", 0.6667, 1.0, 0.0671], ["C", 0.8333, 0.3333, 0.0671], ["C", 0.0, 0.6667, 0.0671], ["C", 0.0, 0.1667, 0.0671], ["Si", 0.1667, 0.5, 0.1075], ["Si", 0.3333, 0.8333, 0.1075], ["Si", 0.1667, 1.0, 0.1075], ["Si", 0.3333, 0.3333, 0.1075], ["Si", 0.5, 0.6667, 0.1075], ["Si", 0.5, 0.1667, 0.1075], ["Si", 0.6667, 0.5, 0.1075], ["Si", 0.8333, 0.8333, 0.1075], ["Si", 0.6667, 1.0, 0.1075], ["Si", 0.8333, 0.3333, 0.1075], ["Si", 0.0, 0.6667, 0.1075], ["Si", 0.0, 0.1667, 0.1075], ["C", 0.1667, 0.6667, 0.121], ["C", 0.3333, 0.0, 0.121], ["C", 0.1667, 0.1667, 0.121], ["C", 0.3333, 0.5, 0.121], ["C", 0.5, 0.8333, 0.121], ["C", 0.5, 0.3333, 0.121], ["C", 0.6667, 0.6667, 0.121], ["C", 0.8333, 0.0, 0.121], ["C", 0.6667, 0.1667, 0.121], ["C", 0.8333, 0.5, 0.121], ["C", 0.0, 0.8333, 0.121], ["C", 0.0, 0.3333, 0.121], ["Si", 0.1667, 0.6667, 0.1613], ["Si", 0.3333, 0.0, 0.1613], ["Si", 0.1667, 0.1667, 0.1613], ["Si", 0.3333, 0.5, 0.1613], ["Si", 0.5, 0.8333, 0.1613], ["Si", 0.5, 0.3333, 0.1613], ["Si", 0.6667, 0.6667, 0.1613], ["Si", 0.8333, 0.0, 0.1613], ["Si", 0.6667, 0.1667, 0.1613], ["Si", 0.8333, 0.5, 0.1613], ["Si", 0.0, 0.8333, 0.1613], ["Si", 0.0, 0.3333, 0.1613], ["C", 1.0, 0.5, 0.1746], ["C", 0.1667, 0.8333, 0.1746], ["C", 0.0, 0.0, 0.1746], ["C", 0.1667, 0.3333, 0.1746], ["C", 0.3333, 0.6667, 0.1746], ["C", 0.3333, 0.1667, 0.1746], ["C", 0.5, 0.5, 0.1746], ["C", 0.6667, 0.8333, 0.1746], ["C", 0.5, 1.0, 0.1746], ["C", 0.6667, 0.3333, 0.1746], ["C", 0.8333, 0.6667, 0.1746], ["C", 0.8333, 0.1667, 0.1746], ["Si", 1.0, 0.5, 0.215], ["Si", 0.1667, 0.8333, 0.215], ["Si", 0.0, 0.0, 0.215], ["Si", 0.1667, 0.3333, 0.215], ["Si", 0.3333, 0.6667, 0.215], ["Si", 0.3333, 0.1667, 0.215], ["Si", 0.5, 0.5, 0.215], ["Si", 0.6667, 0.8333, 0.215], ["Si", 0.5, 1.0, 0.215], ["Si", 0.6667, 0.3333, 0.215], ["Si", 0.8333, 0.6667, 0.215], ["Si", 0.8333, 0.1667, 0.215], ["C", 0.1667, 0.6667, 0.2285], ["C", 0.3333, 0.0, 0.2285], ["C", 0.1667, 0.1667, 0.2285], ["C", 0.3333, 0.5, 0.2285], ["C", 0.5, 0.8333, 0.2285], ["C", 0.5, 0.3333, 0.2285], ["C", 0.6667, 0.6667, 0.2285], ["C", 0.8333, 0.0, 0.2285], ["C", 0.6667, 0.1667, 0.2285], ["C", 0.8333, 0.5, 0.2285], ["C", 0.0, 0.8333, 0.2285], ["C", 0.0, 0.3333, 0.2285], ["H", 0.1667, 0.6667, 0.2513], ["H", 0.3333, 0.0, 0.2513], ["H", 0.1667, 0.1667, 0.2513], ["H", 0.3333, 0.5, 0.2513], ["H", 0.5, 0.8333, 0.2513], ["H", 0.5, 0.3333, 0.2513], ["H", 0.6667, 0.6667, 0.2513], ["H", 0.8333, 0.0, 0.2513], ["H", 0.6667, 0.1667, 0.2513], ["H", 0.8333, 0.5, 0.2513], ["H", 0.0, 0.8333, 0.2513], ["H", 0.0, 0.3333, 0.2513], ["Al", 0.7927, 0.5163, 0.935], ["Si", 0.0033, 0.3399, 0.6944], ["O", 0.2355, 0.7249, 0.9186], ["O", 0.2351, 0.2022, 0.7149], ["N", 0.5996, 0.2519, 0.7139], ["Si", 0.0183, 0.8303, 0.9498], ["Si", 0.3874, 0.626, 0.8874], ["Al", 0.9812, 0.4046, 0.8868], ["N", 0.59, 0.9773, 0.7008], ["Al", 0.3114, 0.8053, 0.9498], ["Al", 0.1865, 0.5703, 0.7334], ["N", 0.6609, 0.5511, 0.9149], ["Si", 0.5407, 0.0164, 0.7908], ["Al", 0.0325, 0.8568, 0.6373], ["N", 0.3132, 0.651, 0.6239], ["N", 0.1784, 0.8647, 0.7791], ["N", 0.6287, 0.1118, 0.8686], ["O", 0.8308, 0.9322, 0.7026], ["N", 0.5874, 0.7134, 0.6743], ["Si", 0.5178, 0.4373, 0.8936], ["N", 0.4194, 0.9722, 0.8191], ["N", 0.0208, 0.2723, 0.6631], ["Si", 0.9666, 0.9416, 0.8274], ["Si", 0.6766, 0.0789, 0.6389], ["Al", 0.1617, 0.0132, 0.697], ["O", 0.8433, 0.2434, 0.7074], ["N", 0.8837, 0.5701, 0.8066], ["N", 0.5178, 0.5158, 0.6244], ["Al", 0.6107, 0.662, 0.9381], ["N", 0.468, 0.3238, 0.6697], ["Si", 0.0327, 0.125, 0.8846], ["Si", 0.7416, 0.0939, 0.8915], ["N", 0.5355, 0.1574, 0.7745], ["Si", 0.6636, 0.2805, 0.8577], ["Si", 0.1609, 0.8584, 0.7434], ["N", 0.3218, 0.962, 0.7221], ["N", 0.8641, 0.6739, 0.9621], ["N", 0.1811, 0.8468, 0.6212], ["O", 0.1101, 0.6916, 0.726], ["Al", 0.3342, 0.5188, 0.9489], ["O", 0.7876, 0.1206, 0.9643], ["Si", 0.4162, 0.7213, 0.7622], ["N", 0.4412, 0.641, 0.9209], ["O", 0.181, 0.2393, 0.8683], ["N", 0.6651, 0.3674, 0.621], ["N", 0.3936, 0.7059, 0.7221], ["Al", 0.7348, 0.6021, 0.8032], ["Al", 0.6941, 0.6359, 0.6524], ["O", 0.3655, 0.2056, 0.6184], ["N", 0.1868, 0.5011, 0.8744], ["Si", 0.0734, 0.6812, 0.9078], ["N", 0.3927, 0.3214, 0.9187], ["Al", 0.3071, 0.3139, 0.6835], ["N", 0.3941, 0.7611, 0.8658], ["Si", 0.8462, 0.4059, 0.8182], ["O", 0.4952, 0.9569, 0.9633], ["Al", 0.1102, 0.4614, 0.6458], ["O", 0.6828, 0.1922, 0.6623], ["N", 0.6634, 0.8223, 0.963], ["Si", 0.663, 0.9687, 0.9491], ["N", 0.0974, 0.7118, 0.872], ["N", 0.2441, 0.394, 0.8206], ["O", 0.1593, 0.318, 0.6201], ["O", 0.0496, 0.5111, 0.681], ["N", 0.9421, 0.3291, 0.8033], ["Si", 0.7059, 0.8395, 0.7864], ["O", 0.796, 0.8675, 0.7567], ["O", 0.9928, 0.1228, 0.7434], ["N", 0.6569, 0.2966, 0.8221], ["N", 0.9209, 0.2024, 0.8872], ["Al", 0.1631, 0.4899, 0.8019], ["N", 0.1217, 0.385, 0.7219], ["N", 0.542, 0.6912, 0.7771], ["N", 0.4949, 0.5041, 0.9647], ["Al", 0.1078, 0.7043, 0.6866], ["O", 0.8506, 0.3879, 0.8566], ["Si", 0.403, 0.8644, 0.7046], ["N", 0.4336, 0.5042, 0.871], ["Si", 0.2621, 0.4029, 0.8563], ["N", 0.0205, 0.1051, 0.8072], ["Al", 0.605, 0.4116, 0.6975], ["O", 0.1703, 0.1365, 0.6664], ["Si", 0.1554, 0.2617, 0.7385], ["Si", 0.5232, 0.2766, 0.798], ["Al", 0.4744, 0.1277, 0.7385], ["Al", 0.4231, 0.5978, 0.6457], ["O", 0.0667, 0.8439, 0.6744], ["Al", 0.4685, 0.4884, 0.7624], ["Si", 0.4495, 0.5958, 0.7012], ["O", 0.8134, 0.1669, 0.6174], ["Si", 0.6853, 0.8986, 0.685], ["Si", 0.9175, 0.9534, 0.7335], ["N", 0.3317, 0.1735, 0.8077], ["N", 0.1854, 0.3347, 0.9589], ["Si", 0.2085, 0.6615, 0.8561], ["O", 0.3121, 0.6551, 0.9687], ["N", 0.7644, 0.5301, 0.6712], ["N", 0.9426, 0.5041, 0.9155], ["N", 0.5737, 0.4477, 0.7876], ["Al", 0.3307, 0.8342, 0.6378], ["O", 0.0107, 0.9706, 0.965], ["O", 0.0973, 0.1195, 0.9166], ["Si", 0.6763, 0.1704, 0.6969], ["N", 0.1626, 0.631, 0.8223], ["Si", 0.0699, 0.1695, 0.6437], ["O", 0.7285, 0.9729, 0.6536], ["N", 0.03, 0.8163, 0.9142], ["N", 0.105, 0.8955, 0.8294], ["O", 0.4709, 0.8934, 0.7656], ["Si", 0.5015, 0.3405, 0.6356], ["Si", 0.8233, 0.5013, 0.6385], ["N", 0.0498, 0.9133, 0.7286], ["N", 0.9739, 0.4933, 0.6247], ["Si", 0.2306, 0.222, 0.9382], ["Si", 0.2653, 0.9864, 0.808], ["N", 0.8009, 0.8003, 0.8116], ["N", 0.2642, 0.3207, 0.7671], ["N", 0.0049, 0.0123, 0.6235], ["N", 0.6542, 0.3577, 0.9601], ["N", 0.5119, 0.9859, 0.6224], ["N", 0.3371, 0.1882, 0.963], ["N", 0.5055, 0.4987, 0.7212], ["N", 0.1701, 0.8348, 0.9653], ["O", 0.5746, 0.3399, 0.8751], ["Si", 0.8899, 0.1528, 0.8016], ["Al", 0.0696, 0.7203, 0.808], ["Si", 0.2197, 0.2483, 0.8011], ["Si", 0.493, 0.3476, 0.95], ["N", 0.8478, 0.6816, 0.6245], ["Al", 0.4794, 0.9429, 0.8534], ["N", 0.7119, 0.0123, 0.7967], ["N", 0.2468, 0.5909, 0.7692], ["N", 0.9622, 0.9661, 0.8649], ["Al", 0.0483, 0.8538, 0.874], ["N", 0.301, 0.7961, 0.6753], ["N", 0.3183, 0.4897, 0.6755], ["N", 0.6579, 0.9687, 0.9145]]}, "definitions": "The barrier for holes is the channel's valence edge less the insulator's, and that for electrons is the insulator's conduction edge less the channel's. By our own rule, the glass's valence edge passes over one filled level for every 20 anions, which in oxides usually puts it 0.2 to 0.7 eV under the highest, and with nitrogen can put it further. Its conduction edge passes over up to as many empty levels that are spread over fewer than ten atoms.", "run_times": ["r²SCAN and HSE06 on the channel's crystal (8 atoms): 8 s on 16 vCPUs (Intel Xeon).", "melt, quench and vibrations of the glass with PET-MAD, 6 runs (133 atoms): 3,503 to 4,142 s each on 4 vCPUs (AMD EPYC).", "r²SCAN relaxation of the glass in the DFT code, 5 runs (133 atoms): 135 to 203 s each on 16 vCPUs (Intel Xeon).", "levels of the glass in the DFT code, once with HSE06 and twice with dielectric-dependent PBE0, 5 runs (133 atoms): 244 to 558 s each on 16 vCPUs (Intel Xeon).", "r²SCAN relaxation of the glass in the DFT code, with no result: 449 s on 16 vCPUs (Intel Xeon).", "melt and quench of the insulator on the channel with PET-MAD, 10 runs (305 atoms): 1,590 to 4,075 s each on 16 vCPUs (AMD EPYC).", "r²SCAN relaxation of the stack in the DFT code, 10 runs (401 atoms): 188 to 336 s each on 16 vCPUs (Intel Xeon)."]}